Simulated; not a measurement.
{"material": "amorphous SiO₂/largely crystalline HfO₂ with an oxide layer of 50% Rb and 50% Sr, at 10.9×10¹⁴ cations/cm²", "family": "thinner and thicker dipole layers between amorphous silica and largely crystalline hafnia", "design": {"dopant": "Rb", "codopant": "Sr", "share": 50, "cations": 12}, "added_cations_1e14_per_cm2": {"Rb": 5.44, "Sr": 5.44}, "method": "Learned potentials made this structure. NEP89 quenched the two films, and PET-MAD relaxed them, and then, with every mass set to 25 u, melted the middle of the stack at 5000 K, held it at 3200 K for 4.5 ps, cooled it to 1400 K in 9 ps and then to 100 K, and relaxed it. r²SCAN at 500 eV (PAW, Γ point, dipole correction) then relaxed it for up to 12 steps, towards 0.12 eV/Å. Atoms tagged 0 stayed where the potentials put them, and those tagged 2 moved as one body. The undoped stacks' and crystalline oxides' values were calculated beforehand in the DFT code, with the same PAW files. A threshold shift is the vacuum step of a blank, which is the same stack with a layer of HfO₂, less this stack's. The blank's layer has as many cations as this one. What HSE06 adds to the blank is taken from a blank with eight. No cell was tested for whether bonds still join the silica to the hafnia.", "check_against_measurements": "At this dose the method failed its check. With La, Al and Y, mean shifts from the blank were 0.37 V off, where predicting no shift gives 0.29, though the three came out in the measured order. From the stack with no layer, which wasn't the check's zero, they were 0.20 V off. The measured values were interpolated or scaled from other doses, and the other elements and quantities are unchecked at this one. No measured shift was compared for Rb. Measured with Sr alone, in other stacks: the most negative of five caps of unknown dose (Kirsch et al., Applied Physics Letters, 2008), whose shifts were 0.25 to 0.6 V in size (Sivasubramani et al., VLSI Symposium 2007).", "limits": "There is no silicon channel, gate metal or fixed charge, and the layer was put at the interface by hand. The potentials have no explicit long-range electrostatics. PET-MAD's energies favour large dipoles more than r²SCAN's do, so it probably exaggerates differences between layers. The slab's free faces can set its gap. The melt's height is fixed by an assumed volume for each oxide, which the added thickness mostly repeats.", "note": "This is one small glass. Its step scatters from glass to glass by 0.6 to 1.2 V, depending on the layer, so only the mean of many is a prediction. A state's shares are as the DFT code divides it among the atoms, and another division would give other shares.", "zero_of_the_shifts": "The blank only adds HfO₂ to HfO₂, which should shift nothing, yet its vacuum step lies 0.41 ± 0.05 V from that of the stack with no layer, for an unknown cause. So the zero of these shifts is unsure by about that much, and those from the blank were mostly more negative than the measured ones.", "threshold_shift_of_all_cells_V": {"mean": -2.36, "standard_error": 0.113, "cells": 120, "mean_from_the_stack_with_no_layer": -1.944}, "r2SCAN": {"vacuum_step_hafnia_less_silica_eV": 1.647, "slab_gap_eV": 2.265, "highest_filled_state_shares": {"Si": 0.0, "O": 0.94, "Hf": 0.05, "Rb": 0.0, "Sr": 0.0}, "lowest_empty_state_shares": {"Si": 0.19, "O": 0.64, "Hf": 0.0, "Rb": 0.0, "Sr": 0.16}, "threshold_shift_V": -2.29, "largest_force_left_eV_per_angstrom": 0.083, "dopants": {"Rb": {"effective_coordination_number": 4.46, "oxygen_bond_angstrom": 2.814, "share_of_its_oxygens_on_Si": 0.82, "share_of_its_oxygens_on_Hf": 0.32}, "Sr": {"effective_coordination_number": 4.8, "oxygen_bond_angstrom": 2.487, "share_of_its_oxygens_on_Si": 0.74, "share_of_its_oxygens_on_Hf": 0.41}}, "Si_O_Si_bridges": 41, "oxygens_on_one_Si": 15, "O_O_bonds": 0}, "structure_from_the_learned_potentials": {"cell_angstrom": [10.5, 10.5, 31.0], "elements": "Si Si O O Si O Si O Si Si O O O O O O Si O O Si O O Si O O O O O Si O O O O Si O O Si Si O O Si O Si Si O O Si Si O O O O O O Si O O O O O O O Si O O Si O Si Si O O Si O O O O O O Hf O Hf O O O Hf O O O O O O O Hf O O Hf O O O Hf O Hf Hf Hf Hf O Hf O Hf Hf O Hf O O O O O Hf O O Hf Hf O O Hf Hf O O O O O O O O O Hf Hf O O O Hf O Hf Hf O Rb O O O Sr O O Sr Sr O Sr Sr O O Rb Rb Rb Rb Sr Rb", "tags": "010100001110000111011110010011111110011000011100010101100011100111101110222111122111211111221222111121221221211221212112212121111211122211211112111111111111111111111", "positions_angstrom": [[4.026, 0.804, 6.172], [9.269, 3.691, 10.968], [7.85, 9.579, 5.326], [9.602, 10.354, 12.15], [6.425, 9.243, 6.084], [7.815, 1.216, 8.54], [9.622, 6.257, 6.001], [5.628, 2.714, 8.819], [6.609, 7.828, 11.602], [3.147, 2.006, 10.819], [3.307, 5.097, 9.927], [0.784, 2.546, 5.481], [5.471, 4.987, 5.532], [0.204, 5.222, 5.301], [9.85, 6.064, 7.62], [6.612, 7.479, 9.974], [6.819, 1.985, 9.667], [1.821, 9.884, 9.522], [6.724, 6.075, 7.593], [5.832, 6.52, 8.972], [10.089, 4.412, 9.593], [4.32, 3.125, 10.709], [2.622, 4.702, 16.614], [9.876, 7.841, 5.654], [8.093, 5.905, 5.492], [8.19, 8.179, 11.98], [2.8, 4.302, 5.42], [1.184, 4.244, 7.494], [9.251, 9.136, 11.191], [6.467, 1.046, 10.89], [1.518, 6.467, 8.722], [2.333, 1.956, 9.374], [10.034, 2.363, 11.482], [4.55, 4.04, 9.33], [5.827, 5.058, 9.644], [3.598, 0.368, 7.705], [8.024, 10.09, 8.449], [2.994, 6.573, 9.401], [5.084, 0.831, 13.198], [4.524, 2.376, 6.016], [1.084, 0.961, 5.784], [5.212, 10.276, 5.7], [9.383, 9.387, 5.896], [9.666, 1.371, 12.808], [1.234, 5.203, 15.935], [3.914, 0.531, 10.875], [1.238, 4.073, 5.882], [2.177, 0.593, 8.494], [4.113, 4.438, 7.673], [8.219, 1.755, 13.339], [6.049, 7.687, 5.685], [4.347, 7.074, 8.58], [2.629, 0.649, 5.303], [8.38, 9.583, 9.898], [7.203, 3.026, 16.52], [6.734, 9.429, 7.686], [9.28, 9.691, 7.501], [1.032, 0.646, 7.372], [7.87, 3.164, 10.174], [2.334, 2.304, 12.119], [2.722, 7.637, 10.572], [10.432, 10.447, 5.203], [4.257, 4.004, 6.115], [6.456, 1.787, 15.81], [6.096, 6.748, 12.618], [1.682, 8.898, 10.841], [0.108, 8.368, 10.758], [0.467, 5.274, 8.514], [5.274, 0.256, 11.721], [2.014, 9.314, 12.326], [5.726, 9.205, 11.738], [6.55, 6.152, 5.999], [5.447, 9.8, 24.985], [7.912, 8.381, 23.643], [2.897, 9.924, 25.099], [9.2, 2.879, 21.04], [3.055, 5.874, 17.72], [0.17, 1.215, 23.085], [2.218, 3.067, 19.501], [10.42, 9.951, 25.142], [9.748, 1.377, 24.789], [6.231, 3.143, 20.809], [0.15, 8.207, 23.068], [3.516, 4.493, 20.093], [9.515, 4.714, 24.656], [9.278, 9.981, 21.332], [6.58, 8.478, 19.406], [9.048, 1.084, 19.303], [5.39, 4.879, 23.038], [0.147, 4.79, 23.001], [3.008, 6.581, 25.026], [7.936, 4.529, 23.472], [5.294, 1.276, 20.911], [0.512, 3.04, 24.935], [8.381, 6.407, 25.117], [6.668, 9.985, 23.416], [3.797, 1.805, 19.708], [6.312, 3.428, 17.868], [3.996, 6.622, 21.247], [2.643, 6.453, 19.71], [5.476, 1.325, 23.18], [5.142, 8.238, 20.808], [4.151, 8.263, 24.537], [1.841, 3.036, 23.41], [7.907, 9.989, 19.832], [2.664, 8.29, 23.123], [1.553, 9.987, 23.492], [6.483, 1.016, 19.275], [4.203, 1.077, 24.79], [10.418, 1.196, 20.943], [0.877, 4.738, 19.324], [9.574, 8.056, 24.694], [0.321, 6.466, 24.998], [5.309, 8.439, 22.887], [2.742, 4.828, 23.182], [6.621, 10.182, 21.426], [5.729, 1.767, 25.797], [5.307, 5.016, 20.962], [2.926, 10.363, 17.589], [8.599, 2.986, 25.498], [6.877, 6.355, 23.599], [10.152, 4.741, 20.934], [7.987, 0.897, 24.068], [1.223, 1.203, 19.398], [4.271, 4.964, 24.691], [7.793, 6.738, 19.402], [8.568, 4.707, 19.461], [3.762, 8.131, 19.271], [1.286, 6.508, 21.307], [3.428, 3.041, 24.86], [1.324, 9.972, 21.369], [9.278, 6.579, 20.978], [1.314, 8.235, 19.306], [5.5, 6.793, 24.973], [2.681, 1.172, 23.268], [1.635, 6.491, 23.428], [7.806, 2.787, 19.351], [4.135, 10.05, 20.857], [5.96, 4.32, 25.477], [1.298, 2.964, 21.377], [2.607, 9.933, 19.46], [5.927, 5.871, 19.293], [10.48, 8.255, 20.846], [6.789, 2.834, 24.558], [2.407, 3.257, 17.453], [7.212, 10.01, 14.484], [7.304, 4.284, 15.507], [9.129, 8.47, 19.272], [3.864, 4.494, 15.595], [6.329, 3.002, 13.543], [8.62, 2.777, 17.319], [0.288, 1.363, 13.96], [5.659, 5.674, 16.973], [7.98, 4.043, 7.988], [9.006, 4.762, 12.057], [4.526, 1.709, 17.341], [2.53, 0.606, 13.607], [7.999, 6.573, 17.46], [6.661, 6.632, 21.555], [0.929, 4.08, 13.449], [8.425, 6.314, 14.038], [1.846, 8.044, 16.529], [3.535, 6.39, 12.926], [9.733, 4.953, 17.263], [0.144, 1.04, 16.857]]}, "structure_after_r2SCAN": {"cell_angstrom": [10.5, 10.5, 31.0], "elements": "Si Si O O Si O Si O Si Si O O O O O O Si O O Si O O Si O O O O O Si O O O O Si O O Si Si O O Si O Si Si O O Si Si O O O O O O Si O O O O O O O Si O O Si O Si Si O O Si O O O O O O Hf O Hf O O O Hf O O O O O O O Hf O O Hf O O O Hf O Hf Hf Hf Hf O Hf O Hf Hf O Hf O O O O O Hf O O Hf Hf O O Hf Hf O O O O O O O O O Hf Hf O O O Hf O Hf Hf O Rb O O O Sr O O Sr Sr O Sr Sr O O Rb Rb Rb Rb Sr Rb", "tags": "010100001110000111011110010011111110011000011100010101100011100111101110222111122111211111221222111121221221211221212112212121111211122211211112111111111111111111111", "positions_angstrom": [[4.026, 0.804, 6.172], [9.258, 3.71, 10.951], [7.85, 9.579, 5.326], [9.449, 10.443, 12.218], [6.425, 9.243, 6.084], [7.815, 1.216, 8.54], [9.622, 6.257, 6.001], [5.628, 2.714, 8.819], [6.579, 7.814, 11.521], [3.156, 1.986, 10.822], [3.299, 5.094, 9.928], [0.784, 2.546, 5.481], [5.471, 4.987, 5.532], [0.204, 5.222, 5.301], [9.85, 6.064, 7.62], [6.661, 7.515, 9.878], [6.813, 1.974, 9.671], [1.804, 9.875, 9.497], [6.724, 6.075, 7.593], [5.822, 6.524, 8.968], [10.07, 4.393, 9.559], [4.318, 3.128, 10.71], [1.841, 5.616, 16.362], [9.876, 7.841, 5.654], [8.093, 5.905, 5.492], [8.128, 8.214, 11.946], [2.8, 4.302, 5.42], [1.184, 4.244, 7.494], [9.202, 9.211, 11.246], [6.475, 1.038, 10.899], [1.508, 6.464, 8.75], [2.323, 1.953, 9.377], [10.01, 2.388, 11.478], [4.544, 4.046, 9.338], [5.826, 5.06, 9.631], [3.598, 0.368, 7.705], [8.024, 10.09, 8.449], [2.975, 6.584, 9.459], [5.056, 0.821, 13.169], [4.524, 2.376, 6.016], [1.084, 0.961, 5.784], [5.212, 10.276, 5.7], [9.383, 9.387, 5.896], [9.588, 1.474, 12.843], [0.446, 5.984, 15.605], [3.949, 0.536, 10.796], [1.238, 4.073, 5.882], [2.177, 0.593, 8.494], [4.113, 4.438, 7.673], [8.178, 1.97, 13.397], [6.049, 7.687, 5.685], [4.323, 7.078, 8.62], [2.629, 0.649, 5.303], [8.406, 9.627, 9.897], [6.513, 3.788, 16.266], [6.734, 9.429, 7.686], [9.28, 9.691, 7.501], [1.032, 0.646, 7.372], [7.852, 3.167, 10.171], [2.35, 2.28, 12.126], [2.664, 7.656, 10.614], [10.432, 10.447, 5.203], [4.257, 4.004, 6.115], [5.826, 2.484, 15.597], [6.04, 6.644, 12.4], [1.671, 8.966, 10.871], [0.089, 8.468, 10.862], [0.467, 5.274, 8.514], [5.261, 0.235, 11.709], [2.055, 9.458, 12.32], [5.656, 9.167, 11.665], [6.55, 6.152, 5.999], [4.643, 10.712, 24.719], [7.108, 9.292, 23.376], [2.093, 10.835, 24.832], [8.441, 3.779, 20.774], [2.19, 6.835, 17.424], [-0.63, 2.134, 22.813], [1.469, 3.991, 19.253], [9.616, 10.863, 24.875], [8.944, 2.288, 24.522], [5.467, 4.045, 20.533], [-0.656, 9.106, 22.796], [2.765, 5.422, 19.794], [8.711, 5.626, 24.39], [8.507, 10.872, 21.077], [5.818, 9.377, 19.122], [8.296, 1.97, 19.064], [4.59, 5.788, 22.758], [-0.653, 5.709, 22.728], [2.204, 7.493, 24.76], [7.132, 5.44, 23.206], [4.53, 2.181, 20.656], [-0.292, 3.952, 24.669], [7.577, 7.318, 24.85], [5.864, 10.897, 23.149], [3.052, 2.744, 19.455], [5.584, 4.272, 17.549], [3.24, 7.532, 20.957], [1.875, 7.378, 19.444], [4.672, 2.236, 22.914], [4.376, 9.157, 20.537], [3.348, 9.175, 24.271], [1.037, 3.948, 23.143], [7.144, 10.888, 19.584], [1.86, 9.202, 22.856], [0.749, 10.898, 23.226], [5.719, 1.915, 19.013], [3.399, 1.988, 24.523], [9.668, 2.092, 20.668], [0.108, 5.648, 19.059], [8.77, 8.967, 24.427], [-0.483, 7.378, 24.731], [4.512, 9.344, 22.618], [1.938, 5.74, 22.916], [5.835, 11.077, 21.157], [4.925, 2.679, 25.531], [4.55, 5.933, 20.678], [2.194, 11.216, 17.279], [7.795, 3.898, 25.231], [6.074, 7.267, 23.333], [9.382, 5.654, 20.674], [7.183, 1.808, 23.801], [0.493, 2.11, 19.13], [3.467, 5.876, 24.425], [7.04, 7.642, 19.114], [7.8, 5.602, 19.204], [3.0, 9.042, 19.005], [0.505, 7.424, 21.029], [2.624, 3.952, 24.594], [0.549, 10.878, 21.091], [8.497, 7.495, 20.69], [0.541, 9.156, 19.03], [4.696, 7.704, 24.707], [1.878, 2.084, 23.002], [0.831, 7.402, 23.162], [7.055, 3.672, 19.127], [3.363, 10.973, 20.561], [5.156, 5.231, 25.211], [0.522, 3.885, 21.101], [1.845, 10.826, 19.179], [5.191, 6.735, 18.977], [9.704, 9.164, 20.578], [5.985, 3.745, 24.292], [1.673, 4.17, 17.202], [6.958, 10.569, 15.052], [6.642, 4.943, 15.153], [8.368, 9.386, 18.98], [3.103, 5.423, 15.366], [6.27, 3.32, 13.227], [7.912, 3.606, 17.101], [0.242, 1.446, 13.952], [4.997, 6.46, 16.665], [7.969, 4.031, 7.996], [8.981, 4.816, 11.995], [3.815, 2.566, 17.144], [2.495, 0.708, 13.768], [7.3, 7.44, 17.164], [5.881, 7.538, 21.26], [1.063, 4.309, 13.343], [8.477, 6.474, 13.935], [0.71, 8.921, 16.296], [3.555, 7.081, 13.17], [9.028, 5.766, 17.083], [-0.43, 2.019, 16.573]]}, "run_times": ["melt and quench of 2 cells with the learned potential PET-MAD, 64 runs (165 atoms): 2,137 to 5,387 s each on 4 vCPUs (AMD EPYC, Intel Xeon).", "r²SCAN relaxation, 121 runs (165 atoms): 129 to 1,321 s each on 16 vCPUs (AMD EPYC, Intel Xeon).", "HSE06 single point, 4 runs (165 atoms): 450 to 978 s each on 16 vCPUs (AMD EPYC, Intel Xeon)."]}